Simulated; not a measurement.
{"property": "capture of carriers at a defect's level", "host": "4H-SiC", "formula": "SiC", "space_group": "P6_3mc", "defect": "Al on a site of Si next to a vacancy of C", "symbol": "Al_Si–v_C", "level": "(0/-1)", "lies_on": "the hexagonal site of C and the quasi-cubic site of Si", "series": ["Capture at the levels of Al_Si–v_C in 4H-SiC", "Capture at the (0/-1) level of Al_Si in 4H-SiC, alone and with a neighbouring defect", "Capture at the (0/-1) level of v_C in 4H-SiC, alone and with a neighbouring defect"], "method": "Every value is calculated by DFT, and not measured, in our plane-wave PAW DFT code. Each is under its method's name: the screened hybrid HSE06; DD-r²SCAN, which is r²SCAN with a share of 1/ε∞ = 0.151 of unscreened exact exchange; the middle-range hybrid HISS; or plain r²SCAN, whose gap is too narrow. The cell has 160 sites, on r²SCAN's lattice, with a shifted 2×2×2 k-mesh and smooth cutoffs centred on 390 eV (HSE06, DD-r²SCAN, HISS and r²SCAN). Each charge's start came from a search of many sites, shapes and spins in r²SCAN and HSE06, on an earlier build. HSE06 relaxed those starts. To find two states that a downhill path joins, one charge's structure is then given the other charge and relaxed. Each method relaxed both states at those spins, and followed each along the line through the minima, with closed shells kept unpolarised. Lower electronic states were searched for at both minima's structures, and not at the other points. The points take a looser SCF tolerance than the default, which moved a test's energy by under 0.2 meV. Where the carrier leaves its orbital on the defect, the difference of the two curves is extended as a straight line. Levels have Kumagai and Oba's correction (Phys. Rev. B 89, 195205), and count from that method's own band edges. The ions beyond the cell are added, as a second vibration that a point charge displaces, to the relaxation energies, Huang–Rhys factors, light, barriers and cross-sections. Cross-sections follow Alkauskas, Yan and Van de Walle (Phys. Rev. B 90, 075202), on each method's anharmonic curves. All take HSE06's electron–phonon coupling with the bands within 26 meV of the edge, uncorrected for the cell's charge, and a point charge's Sommerfeld factor at HSE06's harmonic mean mass. That analysis is by our own code. There is no spin–orbit coupling, dispersion term, vibrational entropy or narrowing of the gap by vibrations.", "lab_check": {"result": "This kind missed most of the marks that were set before it was compared with measurements. Only its levels passed. The figures are HSE06's, mostly for Si, Ge and GaN, and no gate oxide or silicon nitride was checked.", "levels": "Passed in HSE06 and DD-r²SCAN, and missed in the other two. 55 of 57 were found, and missed by 0.13 eV on average (10% of the gap), and by up to 0.67. DD-r²SCAN's missed by 0.13, HISS's by 0.18 and r²SCAN's by 0.28. Differences within a host missed by 0.14 eV, which is 90% of their mean size, though those over 0.2 eV had the right sign in 93% of pairs. The only three in oxides (Ga₂O₃ and ZnO) were all about 0.4 eV too shallow (34 to 71% of their depth). HSE06's gaps of GaN and AlN are 8% too narrow, and the other hybrids' 5 to 16% too wide. Oxides' gaps may be further off.", "relaxation_energies": "Missed. 20 were too large by 0.17 eV on average (53% of the measured mean), as an offset and not a factor, and the other hybrids' were larger still. In GaN about 0.07 eV of that comes from how the measured ones are defined. Changes within a host were good to 28%, and those over 0.1 eV had the right sign in 96% of pairs. Ten phonon energies were 37% too low, largely as they leave out the ions beyond the cell.", "light": "Missed. All 16 energies were too low, by 0.45 eV on average (17%; DD-r²SCAN's missed by 12% and HISS's by 11%) and by up to 1.3 in ZnO, though changes over 0.2 eV within a host all had the right sign. Ten widths in GaN were within 11% on average, but their order was unreliable.", "cross_sections": "Missed badly. 30 of 44 got a value. The 16 that release under three times their relaxation energy were off by a median factor of 10, and by up to 10⁵. The other 14 were off by a median factor of about 6,000, and by up to 10¹⁰ or more, nearly all too low, as were all 7 at attractive centres.", "barriers": "Missed. The cross-sections' own had a value for only 11, which missed by 0.02 eV on average, or as much as their size. Of the 16 classical barriers on the curves, 8 were under 0.1 eV, and the rest were 0.12 to 2.3 eV. So a high barrier or a small cross-section here doesn't show that the real capture is slow."}, "known_error": "A random sample, of 69 levels of 25 defects, was repeated in HSE06 in a cell about twice as large, at one k-point. In gaps over 2 eV the levels moved by 0.3% of the gap on average, the relaxation energies by 1.5% of their mean and the barriers by 5% of theirs. In narrower gaps those were 1.3%, 7% and 27%, the last mostly in a few cases. Cross-sections typically moved under twofold, but at worst by over 10⁵ (in Ge). By the later, fuller set of those repeats, about one in nine distances between the minima, and one in seven Huang–Rhys factors, moved by 10% or more. Searching 26 crossings in all coordinates changed their barriers by about 20% of their mean, and lowered 5 by over 0.1 eV. In a small cell, VASP's HSE06 repeated 172 sums of the two relaxation energies to 0.3% of their mean in the wider gaps, and to 0.5% in the narrower. In one more it ended in another electronic state, and was 55% higher. A barrier that rests on an extended curve is rough. Searching 61 defects again, with three times the random moves, found a lower state at 7 of their 183 stable charges (4%).", "definitions": "Q is the mass-weighted distance along the straight line from the higher charge's minimum (x = 0) to the lower's (x = 1). A charge's relaxation energy is its energy at the other's structure above its own minimum. Its phonon energy is from the cell's curvature along Q about that minimum, and its Huang–Rhys factor counts the phonons in its relaxation. A barrier on the curves is the least classical energy at which the two states meet, with the carrier at its band's edge. Tunnelling or a crossing off the line can make a real activation energy far lower, and a repulsive centre's field adds to it. Marcus's is (released − λ)²/4λ, for the mean relaxation energy λ, where the two are within twofold. A capture is inverted if it releases more than the final charge's relaxation energy. Light's energies are vertical ones, between the level and that band's edge. They're given where they lie in the gap and both charges keep the carrier on the defect, and don't show that it glows. A width is at half height, for a Gaussian. It takes one vibration along the line for all those in the cell, and so is narrower than they would give wherever soft and stiff ones both take part. A cross-section is for direct capture by many phonons alone, into one final structure, and is the coefficient over √(3kT/m), with the density-of-states mass. It leaves out capture through excited or hydrogen-like states, other vibrations, Auger capture and light, so a real one can be far larger. The carrier is taken to be in its band, though many oxides trap holes by themselves. A host's atom between the sites, with an empty site beside it, has sometimes just swung aside by about 1 Å, with its bonds whole. A small v is a vacancy.", "notes_with_values_in_HSE06_unless_they_name_another_method": ["Some of these results are doubtful; see the notes after them."], "band_gap_eV": {"HSE06": 3.14, "DD-r²SCAN": 3.5, "HISS": 3.68, "r²SCAN": 2.61}, "level_above_valence_band_eV": {"HSE06": 2.42, "DD-r²SCAN": 2.66, "HISS": 2.84, "r²SCAN": 2.09}, "distance_between_the_minima_u½Å": {"HSE06": 1.7, "DD-r²SCAN": 1.7, "HISS": 1.79, "r²SCAN": 1.65}, "longest_move_of_an_atom_Å": {"HSE06": 0.15, "DD-r²SCAN": 0.16, "HISS": 0.17, "r²SCAN": 0.15}, "part_of_each_relaxation_energy_from_ions_beyond_the_cell_eV": 0.09, "states": [{"charge": 0, "net_spin_μB": 1, "structure_in_HSE06": "One Al lies on a 4-fold site of Si, with 3 C at 1.96 to 1.97 Å. A 4-fold site of C is empty, 1.87 Å from the Al.", "relaxation_energy_eV": {"HSE06": 0.58, "DD-r²SCAN": 0.61, "HISS": 0.66, "r²SCAN": 0.55}, "phonon_energy_meV": {"HSE06": 36, "DD-r²SCAN": 37, "HISS": 37, "r²SCAN": 37}, "Huang_Rhys_factor": {"HSE06": 14.0, "DD-r²SCAN": 15.0, "HISS": 16.0, "r²SCAN": 13.0}}, {"charge": -1, "net_spin_μB": 0, "structure_in_HSE06": "One Al lies on a 4-fold site of Si, with 3 C at 1.97 to 2.05 Å. A 4-fold site of C is empty, 1.75 Å from the Al.", "relaxation_energy_eV": {"HSE06": 0.47, "DD-r²SCAN": 0.49, "HISS": 0.53, "r²SCAN": 0.44}, "phonon_energy_meV": {"HSE06": 37, "DD-r²SCAN": 38, "HISS": 38, "r²SCAN": 37}, "Huang_Rhys_factor": {"HSE06": 11.0, "DD-r²SCAN": 11.0, "HISS": 12.0, "r²SCAN": 10.0}}], "electron_capture": {"reaction": "Al_Si–v_C(0) + e⁻ → Al_Si–v_C(-1)", "centre": "neutral", "energy_released_eV": {"HSE06": 0.72, "DD-r²SCAN": 0.84, "HISS": 0.84, "r²SCAN": 0.51}, "barrier_on_the_curves_eV": {"HSE06": 0.05, "HISS": 0.08, "r²SCAN": 0.01}, "Marcus's_barrier_eV": {"HSE06": 0.02, "DD-r²SCAN": 0.04, "HISS": 0.03, "r²SCAN": 0.0}, "emitted_light_eV": {"HSE06": 0.25, "DD-r²SCAN": 0.36, "HISS": 0.31, "r²SCAN": 0.08}, "absorbed_light_that_frees_the_carrier_eV": {"HSE06": 1.3, "DD-r²SCAN": 1.45, "HISS": 1.5, "r²SCAN": 1.07}, "direct_multiphonon_cross_section_at_300_K_cm²": {"HSE06": 1.7e-14, "DD-r²SCAN": 6.1e-15, "HISS": 1.1e-14, "r²SCAN": 4.2e-14}, "its_range_among_the_hybrids_in_decades": 0.4, "in_HSE06": {"coupling_eV_per_u½Å": 0.086, "coupling_taken_at": "Al_Si–v_C(-1)", "Sommerfeld_factor_at_300_K": 1.0, "coefficient_at_300_K_cm³_per_s": 3.3e-07, "cross_section_cm²": {"150 K": 2e-14, "450 K": 1.7e-14}, "its_activation_energy_near_300_K_eV": 0.0}}, "hole_capture": {"reaction": "Al_Si–v_C(-1) + h⁺ → Al_Si–v_C(0)", "centre": "attractive", "energy_released_eV": {"HSE06": 2.42, "DD-r²SCAN": 2.66, "HISS": 2.84, "r²SCAN": 2.09}, "barrier_rests_on_an_extended_curve_in": "HISS and r²SCAN", "Marcus's_barrier_eV": {"HSE06": 1.71, "DD-r²SCAN": 2.05, "HISS": 2.11, "r²SCAN": 1.29}, "emitted_light_eV": {"HSE06": 1.84, "DD-r²SCAN": 2.05, "HISS": 2.18, "r²SCAN": 1.54}, "its_width_at_0_K_eV": {"HSE06": 0.41, "DD-r²SCAN": 0.42, "HISS": 0.44, "r²SCAN": 0.41}, "absorbed_light_that_frees_the_carrier_eV": {"HSE06": 2.89, "DD-r²SCAN": 3.14, "HISS": 3.37, "r²SCAN": 2.53}, "doubts_on_the_cross_section": "In HSE06 the capture releases over three times its relaxation energy, where one vibration gives far too little, and other routes usually take over. An attractive centre often captures much faster through its hydrogen-like states.", "direct_multiphonon_cross_section_at_300_K_cm²": {"HSE06": 3e-24, "DD-r²SCAN": "under 1e-24", "HISS": "under 1e-24", "r²SCAN": 7.4e-22}, "in_HSE06": {"coupling_eV_per_u½Å": 0.016, "coupling_taken_at": "Al_Si–v_C(0)", "Sommerfeld_factor_at_300_K": 13.0, "coefficient_at_300_K_cm³_per_s": 2.8e-17, "cross_section_cm²": {"150 K": "under 1e-24", "450 K": 2.1e-23}, "its_activation_energy_near_300_K_eV": 0.1}}, "agreement_between_methods": {"the_level_lies": {"in the gap's upper half": "HSE06, DD-r²SCAN, HISS and r²SCAN"}, "the_lower_barrier_on_the_curves_is": {"the electron's": "HSE06, DD-r²SCAN, HISS and r²SCAN"}, "the_electron's_capture_is": {"inverted": "HSE06, DD-r²SCAN, HISS and r²SCAN"}, "the_hole's_capture_is": {"inverted": "HSE06, DD-r²SCAN, HISS and r²SCAN"}, "range_of_λ_among_the_hybrids_as_percent_of_its_mean": 12}, "atoms_in_HSE06": {"orbital_that_takes_the_carrier": "By Löwdin's projections at x = 0.5 and one k-point, which can make like atoms differ, it has 37% on Si3 (mostly p), 10% on Si2 (mostly p) and 10% on Si1 (mostly p), and 7% on the half of the atoms that is furthest from the defect.", "bonds_and_near_distances_that_change_most_Å_from_0_to_-1": ["Si3–Al1 3.105 → 2.824", "Si1–Si2 2.996 → 2.737", "Si2–Al1 3.080 → 2.987", "Si2–C5 1.903 → 1.978", "C3–Al1 1.974 → 2.048", "C4–Si1 1.903 → 1.977", "Si3–C7 1.883 → 1.934", "Si3–C6 1.883 → 1.932", "Si4–C8 1.877 → 1.841"], "shortest_distances_between_a_vacancy's_neighbours_Å": ["Si–Si 3.00 → 2.74 (3.08 in the perfect crystal)", "Si–Al 3.11 → 2.82 (3.08 in the perfect crystal)", "Si–Al 3.08 → 2.99 (3.08 in the perfect crystal)", "Si–Al 3.08 → 2.99 (3.08 in the perfect crystal)", "Si–Si 3.21 → 3.14 (3.08 in the perfect crystal)", "Si–Si 3.22 → 3.15 (3.08 in the perfect crystal)"], "columns": "atom | place at x = 0, in Å from the defect's middle | move to x = 1, in Å | moments at x = 0 and 1, in μB | Bader charges likewise", "nearest_atoms": ["Al1 | 0.00 0.88 0.30 | 0.00 -0.08 -0.13 | 0.04 0.00 | 2.22 2.25", "Si1 | -1.50 -1.81 0.39 | 0.13 -0.04 0.04 | 0.10 0.00 | 2.14 2.03", "Si2 | 1.50 -1.81 0.39 | -0.13 -0.03 0.04 | 0.10 0.00 | 2.14 2.03", "C1 | 1.60 1.80 -0.34 | 0.00 0.02 -0.01 | 0.00 0.00 | -2.90 -2.90", "C2 | -1.60 1.80 -0.35 | 0.00 0.01 -0.01 | 0.00 0.00 | -2.90 -2.90", "C3 | 0.00 0.86 2.27 | 0.00 -0.03 -0.06 | 0.01 0.00 | -2.90 -2.87", "Si3 | 0.00 -0.84 -2.28 | 0.00 0.09 0.10 | 0.31 0.00 | 2.02 1.58", "C4 | -3.01 -0.88 -0.30 | 0.06 -0.02 0.02 | 0.00 0.00 | -2.81 -2.77", "C5 | 3.01 -0.88 -0.29 | -0.06 -0.01 0.02 | 0.00 0.00 | -2.81 -2.77", "C6 | 1.54 -1.77 -2.84 | -0.02 0.02 0.01 | 0.03 0.00 | -2.85 -2.85", "C7 | -1.54 -1.77 -2.84 | 0.02 0.01 0.01 | 0.03 0.00 | -2.85 -2.85", "C8 | 0.00 0.94 -2.86 | 0.00 0.04 -0.05 | 0.05 0.00 | -2.86 -2.89", "Si4 | 0.00 0.91 -4.74 | 0.00 0.02 -0.01 | 0.02 0.00 | 2.87 2.88"]}, "curves_in_HSE06": {"columns": "x | Q in u½Å | the cell's energy in eV above its own minimum, of Al_Si–v_C(0) | of Al_Si–v_C(-1). Brackets mark a point that the curve leaves out, as one charge's electrons are changing their state there or before it, and a dash one that wasn't obtained.", "points": ["-2.37 | -4.03 | 2.617 | –", "-1.77 | -3.01 | 1.416 | (2.316)", "-1.16 | -1.98 | 0.601 | (1.439)", "-0.54 | -0.93 | 0.133 | 0.805", "0.00 | 0.00 | 0.000 | 0.382", "0.25 | 0.43 | 0.029 | 0.229", "0.50 | 0.85 | 0.119 | 0.108", "0.75 | 1.28 | 0.273 | 0.028", "1.00 | 1.70 | 0.494 | 0.000", "1.56 | 2.65 | 1.250 | 0.171", "2.03 | 3.45 | 2.177 | 0.634", "2.48 | 4.21 | 3.335 | 1.434", "2.91 | 4.96 | (4.750) | 2.642"]}, "host_crystal": {"primitive_cell_Å": ["3.0779 0.0000 0.0000", "-1.5390 2.6655 0.0000", "0.0000 0.0000 10.0772"], "supercell_matrix": [[0, 4, 0], [2, -1, -1], [-5, -2, 0]], "nearest_image_Å": 12.3, "means_over_directions_in_r²SCAN": {"optical_permittivity": 6.64, "static_permittivity": 10.0, "mean_longitudinal_optical_phonon_meV": 121}, "masses_of_one_band_and_valley_in_HSE06": {"electron": {"density_of_states": 0.35, "harmonic_mean": 0.34}, "hole": {"density_of_states": 1.6, "harmonic_mean": 0.68}}}, "notes_on_the_results": {"notes_with_values_in_HSE06_unless_they_name_another_method": ["In the search for starts Al_Si–v_C(-1) had another spin within 0.1 eV, so its spin is undecided.", "At the other charge's structure Al_Si–v_C(-1) has a lower electronic state than the one whose values are given: by 0.06 eV in DD-r²SCAN (net spin 0 μB)."]}, "run_times": ["HSE06 relaxation and search for lower electronic states in our DFT code, 3 runs (159 atoms): 20 to 23 s each on one H100.", "HSE06 in our DFT code: both charges' relaxations, the points of both curves, and the searches for lower electronic states (159 atoms): 245 s on one H100.", "HSE06 relaxation of the perfect supercell, and band edges in the primitive cell, in our DFT code (160 atoms): 12 s on one H200.", "HSE06 electron–phonon couplings with the band edges in our DFT code (159 atoms): 108 s on one H100.", "DD-r²SCAN in our DFT code: both charges' relaxations, the points of both curves, and the searches for lower electronic states (159 atoms): 216 s on one H100.", "DD-r²SCAN relaxation of the perfect supercell, and band edges in the primitive cell, in our DFT code (160 atoms): 15 s on one H100.", "HISS in our DFT code: both charges' relaxations, the points of both curves, and the searches for lower electronic states (159 atoms): 218 s on one H100.", "HISS relaxation of the perfect supercell, and band edges in the primitive cell, in our DFT code (160 atoms): 33 s on one H200.", "r²SCAN in our DFT code: both charges' relaxations, the points of both curves, and the searches for lower electronic states (159 atoms): 986 s on 32 vCPUs (AMD EPYC 9755).", "r²SCAN relaxation of the perfect supercell, and band edges in the primitive cell, in our DFT code (160 atoms): 17 s on 32 vCPUs (AMD EPYC)."]}